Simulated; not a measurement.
{"formula": "Rb4Ag2SbP", "space_group": "Amm2", "property": "refractive index and optical absorption", "method": {"name": "r²SCAN+rVV10 by independent particles, moved to HSE06's gap, without excitons, local fields, phonons or spin–orbit coupling", "program": "dft", "known_error": "In our tests on 54 crystals with direct gaps over 1.2 eV, it missed the refractive index measured below the gap by 3% on average, while Abbe numbers were about a quarter too high, and absorption near the edge was often only half the measured."}, "notes": ["If p, d or f levels of Sb form a band edge, spin–orbit coupling mixes them, which can brighten a weak or forbidden transition, though not one that parity forbids, and can shrink the spread between polarisations.", "The onsets share the error of HSE06's gap. In our tests on 80 compounds of Cu or Ag, HSE06 missed the measured gap by 0.35 eV on average, and was usually too narrow.", "The remaining notes are on the crystal's structure and ground state.", "The gap in r²SCAN+rVV10 is typically 20 to 30% too narrow, by our tests."], "caution": "Some of these results are doubtful; see the notes after them.", "structure": {"cell": {"a": 6.299, "b": 10.586, "c": 8.095}, "sites": [["Rb", "4d", 0, 0.1638, 0], ["Rb", "4e", 0.5, 0.1758, 0.289], ["Ag", "4c", 0.2671, 0, 0.6694], ["Sb", "2a", 0, 0, 0.4103], ["P", "2b", 0.5, 0, 0.9102]], "relaxed_in": "r²SCAN+rVV10", "starting_structure": "a calculated one from the Open Quantum Materials Database"}, "values": {"refractive_index_at_long_wavelengths": 2.52, "electronic_permittivity": 6.34, "refractive_index_at_589_nm": 3.06, "refractive_index_at_589_nm_by_polarisation": {"along a": 3.24, "along b": 2.63, "along c": 3.25}, "birefringence_at_long_wavelengths": 0.358, "birefringence_at_589_nm": 0.617, "abbe_number": null, "onset_of_direct_absorption_at_1_per_μm_eV": 2.33, "onset_above_band_gap_eV": 0.5, "onset_of_direct_absorption_at_10_per_μm_eV": 2.52, "direct_absorption_at_589_nm_per_μm": 0.46, "efficiency_of_an_ideal_solar_cell_0.5_μm_thick_by_direct_absorption_percent": 16.6}, "ground_state": {"method": "r²SCAN+rVV10", "program": "dft", "energy_above_hull_meV_per_atom": 8, "magnetic_order": "none"}, "notes_on_the_results": {"notes": ["Every transition is moved up by 0.37 eV, which makes the least direct gap 1.83 eV, as in HSE06. That is also its band gap.", "The transition across r²SCAN+rVV10's least direct gap, at Γ, is weak: its Kane energy 2|p|²/m is 0.33 eV, as a mean over polarisations (0.00 along a, 0.99 along b and 0.00 along c). The first transition at that point whose mean Kane energy is 1 eV or more lies 0.52 eV higher.", "Direct absorption that is under 1 per μm, but can still matter in a thick piece, begins at the least direct gap of 1.83 eV.", "Some polarisation reaches 1 per μm at 1.88 eV, and at 2.36 eV all of them do, a spread of 0.48 eV. By axis, it is first reached at 2.33 eV along a, 1.88 eV along b and 2.36 eV along c.", "Up to 9 eV, the mean ε₂, smoothed by 0.1 eV, has peaks of 12 at 3.4 eV and 7.1 at 4.8 eV.", "Light of 589 nm lies above the direct gap, so the index there is the real part of a complex one, which we haven't tested and which can change fast with the wavelength. The mean index rises by 1.1305 from 656 to 486 nm, for an Abbe number of 1.8, which doesn't count, since the crystal absorbs at or near those wavelengths.", "Sunlight (AM1.5G) offers 18.9 mA/cm² above the band gap of 1.83 eV, of which a film 500 nm thick on a mirror, with no reflection at its front, absorbs 11.9. With only the radiative loss of a perfect absorber with that gap, a film's efficiency would be 16.6%."]}, "run_times": {"this_property": ["HSE06 single point (8 atoms, 64 k-points): 21 s on 16 vCPUs (Intel Xeon).", "r²SCAN+rVV10 single point with independent-particle optics (8 atoms, 72 k-points, 36-point k-mesh for the optics, 94 bands, k·p interpolation between the k-points): 61 s on 4 vCPUs (Intel Xeon).", "r²SCAN+rVV10 single point with independent-particle optics (8 atoms, 72 k-points, 1 k-point for the optics, 14 empty bands): 44 s on 4 vCPUs (Intel Xeon).", "Together these used 13 vCPU-minutes."]}}